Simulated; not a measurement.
{"formula": "Ag2ZnGeSe4", "space_group": "I-4", "property": "dielectric response", "method": {"name": "r²SCAN perturbation theory, at 0 K", "program": "dft"}, "notes": ["In our tests on crystals that have gaps under 1.5 eV and no Pb or Bi, the electronic permittivity was up to 40% off.", "The indices and the reflectance, at normal incidence, hold well below the gap and above the vibrations, and the polarisability is by Clausius and Mossotti's relation. A single permittivity is a mean over directions, and the single index and the reflectance follow from the mean electronic permittivity. The principal indices are listed lowest first, and the birefringence is their spread.", "Tensors have x along a and y in the plane of a and b, and a Born tensor is that of the atom at its site's listed position, with a row for each direction of the field. An element's sites are numbered in the structure's order.", "The listed frequencies are harmonic, at Γ and transverse, with each degenerate set given once. Stability away from Γ wasn't calculated.", "The static permittivity is for a cell that keeps its shape, so it leaves out any part from a piezoelectric strain.", "The remaining notes are on the crystal's structure and ground state.", "r²SCAN puts Cu's and Ag's filled d levels too high, so such a compound's gap is typically 0.6 to 1.1 eV too narrow, and can close."], "caution": "Some of these results are doubtful; see the notes after them.", "structure": {"cell": {"a": 6.005, "c": 11.012}, "sites": [["Ag", "2a", 0, 0, 0], ["Ag", "2c", 0, 0.5, 0.25], ["Zn", "2b", 0, 0, 0.5], ["Ge", "2d", 0, 0.5, 0.75], ["Se", "8g", 0.2171, 0.2576, 0.6261]], "relaxed_in": "r²SCAN", "starting_structure": "a guess, made by putting other elements into another crystal's structure, and relaxing or resizing it with learned potentials"}, "values": {"static_permittivity": 11.2, "electronic_permittivity": 8.37, "ionic_permittivity": 2.8, "refractive_index": 2.89, "principal_refractive_indices": [2.892, 2.892, 2.895], "birefringence": 0.004, "reflectance_below_the_gap": 0.236, "electronic_polarisability_Å3_per_formula_unit": 33.7, "static_permittivity_tensor": [[11.2, 0, 0], [0, 11.2, 0], [0, 0, 11.1]], "electronic_permittivity_tensor": [[8.36, 0, 0], [0, 8.36, 0], [0, 0, 8.38]], "born_charges_e": [{"site": "Ag1", "mean": 1.19, "tensor": [[1.22, -0.17, 0], [0.17, 1.22, 0], [0, 0, 1.12]]}, {"site": "Ag2", "mean": 1.23, "tensor": [[1.38, 0.07, 0], [-0.07, 1.38, 0], [0, 0, 0.94]]}, {"site": "Zn", "mean": 2.19, "tensor": [[2.14, -0.35, 0], [0.35, 2.14, 0], [0, 0, 2.31]]}, {"site": "Ge", "mean": 2.78, "tensor": [[2.74, 0.12, 0], [-0.12, 2.74, 0], [0, 0, 2.87]]}, {"site": "Se", "mean": -1.85, "tensor": [[-1.66, 0.3, 0.11], [0.13, -2.08, -0.7], [0.08, -0.66, -1.81]]}], "infrared_active_frequencies_cm-1": [21, 50, 57, 79, 123, 140, 152, 155, 206, 209, 258, 260], "permittivity_that_each_adds": [0.16, 0.0, 0.0, 0.14, 0.47, 0.45, 0.06, 0.13, 0.52, 0.13, 0.26, 0.49], "other_optical_frequencies_cm-1": [151, 166, 202], "highest_polar_longitudinal_frequency_cm-1": 273}, "ground_state": {"method": "r²SCAN", "program": "dft", "energy_above_hull_meV_per_atom": 0, "magnetic_order": "none"}, "notes_on_the_results": {"notes": ["The k-mesh may be coarse for the vibrations. It wasn't refined further, since a small error in their forces would change the static permittivity by under 4%.", "The least direct gap is only 0.68 eV in r²SCAN, whose gaps are usually too narrow, so the electronic permittivity and the figures that follow from it may be too large. In our tests r²SCAN's ε∞ was 7% above measurement in GaAs, but 29% in Cu₂O, whose band edge has d states.", "Of the 2.80 that the ions add to the mean permittivity, 0.52 comes from the vibration at 206 cm⁻¹ (kinetic energy 52% Se and 45% Zn), 0.49 from that at 260 cm⁻¹ (59% Ge and 40% Se) and 0.47 from that at 123 cm⁻¹ (40% Ag, 33% Se and 18% Zn). The lowest vibration that adds 0.1 or more is at 21 cm⁻¹ (64% Ag and 31% Se), and adds 0.16. The polar vibrations' mean frequency, weighted by what each adds and taken over inverse squares, is 77 cm⁻¹.", "The lowest optical vibration's kinetic energy is 64% Ag and 31% Se, and the highest one's 59% Ge and 40% Se."], "on_the_method": {"known_error": "In our tests against measurements, in r²SCAN, electronic permittivities over 5, in transition metals' compounds, were typically 16% too high (12 crystals), and static ones under 20 in those compounds were 13% off (10, mostly measured at room temperature)."}}, "run_times": {"this_property": ["r²SCAN DFPT Γ-point phonons, permittivity and Born charges with their ground state (8 atoms, 200 k-points, further k-points of its own for the field's response): 1.9 min on 16 vCPUs (AMD EPYC)."]}}